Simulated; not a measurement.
{"formula": "CuAs2O4", "space_group": "P4_2/mbc", "property": "a first look at the mean thermal expansion and, from orthorhombic up, each axis's", "method": {"name": "quasi-harmonic phonons in a learned potential, starting from the crystal as relaxed in r²SCAN", "program": "the learned potential PET-OMat", "settings": {"potential": "PET-OMat"}, "in_general": "The potential, not DFT, relaxes the crystal, whose phonons are calculated with it pulled and pushed. Grüneisen's relation gives the expansion, at the volume of 0 K. A potential's phonons can change erratically with strain. Which axis expands most is often wrong. The potential gives the forces and stresses. Our own scripts relax the crystal and take its compliance and force constants by finite differences, phonopy interpolates those, and the scripts sum over the modes."}, "values": {"mean_linear_thermal_expansion_at_300_K_by_a_learned_potential_in_10⁻⁶/K": null, "mean_linear_thermal_expansion_from_300_to_1000_K_by_a_learned_potential_in_10⁻⁶/K": null, "mean_Grüneisen_parameter_at_300_K_by_a_learned_potential": null, "thermal_pressure_coefficient_at_300_K_by_a_learned_potential_in_MPa/K": null, "Reuss_bulk_modulus_at_300_K_by_a_learned_potential_in_GPa": null, "heat_capacity_at_constant_pressure_at_300_K_by_a_learned_potential_in_J/(K·mol_of_atoms)": null, "thermal_expansion_along_a_at_300_K_by_a_learned_potential_in_10⁻⁶/K": null, "thermal_expansion_along_b_at_300_K_by_a_learned_potential_in_10⁻⁶/K": null, "thermal_expansion_along_c_at_300_K_by_a_learned_potential_in_10⁻⁶/K": null}, "structure": {"cell": {"a": 8.683, "c": 5.543}, "sites": [["Cu", "4d", 0, 0.5, 0.25], ["As", "8h", 0.1587, 0.2035, 0], ["O", "8g", 0.2047, 0.7047, 0.25], ["O", "8h", 0.1222, 0.4039, 0]], "relaxed_in": "r²SCAN", "starting_structure": "a measured one from the Crystallography Open Database"}, "notes_on_the_results": {"notes": ["Thermal expansion, quasi-harmonic to first order, in the learned potential PET-OMat, which learned PBE: not settled, since the potential, relaxing the crystal in place of DFT, turns it into layers, chains or molecules, and has no dispersion to hold those together.", "Structure as PET-OMat, and not DFT, relaxed it: {\"group\": \"P4_2/mbc\", \"cell\": {\"a\": 9.121, \"c\": 5.64}, \"sites\": [[\"Cu\", \"4d\", 0, 0.5, 0.25], [\"As\", \"8h\", 0.1541, 0.2149, 0], [\"O\", \"8g\", 0.2144, 0.7144, 0.25], [\"O\", \"8h\", 0.1175, 0.4094, 0]]} Neighbours: Cu has 6 O (4 at 1.95 and 2 at 2.77 Å) [CuO₄ square]. As has 3 O (1 at 1.81 and 2 at 1.85 Å) [AsO₃ trigonal pyramid]. O1 has 2 As at 1.85 Å (125° apart) and 1 Cu at 2.77 Å. O2 has 1 As at 1.81 Å and 2 Cu at 1.95 Å. The shortest Cu–Cu distance is 2.82 Å."]}, "run_times": {"this_calculation": ["The learned potential PET-OMat, relaxation (28 atoms): 9 s on 4 vCPUs (AMD EPYC)."]}}